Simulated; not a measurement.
{"formula": "BaZn(CO3)2", "space_group": "R-3", "property": "orbital make-up of the electronic states", "method": {"name": "r²SCAN, with Löwdin's projections of the states", "program": "our DFT code", "known_error": "In our tests on 61 crystals, our DFT code and VASP agreed within 0.05 eV on a centre and 1 point on a share nine times in ten, but another choice of orbitals often changes a share by 10 to 60% of itself, and typically moves a centre by 0.1 eV, or by 0.3 for an early metal's d and 0.7 for a metal's p."}, "notes": ["Our DFT code projects the states on free atoms' orbitals, made orthogonal by Löwdin's method, and our own script averages over energy, so counts and shares are approximate.", "A shell's centre is the mean energy of the middle 80% of its filled states, over all its element's atoms, and its marks are the means around their 10% and 90% points. Its count includes its share of the bonds, so a formally empty shell has one too.", "What a shell has below the lowest energy that is counted, as in the 2s bands of N, O and F, is left out, so its count can be short.", "In our tests against measurement (in arXiv:1505.05245 and arXiv:2007.11150), r²SCAN put the d states of Zn and Cd 1.6 to 3.2 eV too high.", "Energies are from the valence-band top, and states are counted down to −12 eV, or −17 for Ba 5p and Zn 3d. A shell may have gaps between its marks, so its centre is a mean and needn't be a level. Weight in a distant band can pull a mark far out, and the centre too.", "The shares of the highest filled and the lowest empty state are means over any states that are degenerate with them. Those within 0.3 eV can differ, since a flatter band nearby can outweigh that state.", "The empty d shell of Ba is projected on for the shares, and not for the counts.", "The d shell of Ba is wide enough to take in part of the neighbours' states, so its weight in the filled states can be too high.", "These states are calculated without spin–orbit coupling, which would split Ba 5p.", "The remaining notes are on the crystal's structure and ground state.", "The gap in r²SCAN is typically 20 to 30% too narrow, by our tests."], "caution": "Some of these results are doubtful; see the notes after them.", "values": {"filled_shells": {"Ba 5p": {"electrons_per_atom": 6.0, "centre_eV": -10.48, "lower_mark_eV": -10.6, "upper_mark_eV": -9.1}, "Zn 3d": {"electrons_per_atom": 10.0, "centre_eV": -3.91, "lower_mark_eV": -5.4, "upper_mark_eV": -2.3}, "C 2p": {"electrons_per_atom": 1.4, "centre_eV": -5.96, "lower_mark_eV": -6.9, "upper_mark_eV": -4.3}, "O 2p": {"electrons_per_atom": 4.9, "centre_eV": -3.08, "lower_mark_eV": -7.4, "upper_mark_eV": -0.3}}, "shares_within_0.3_eV_of_the_valence_band_top_percent": {"O 2p": 94, "Zn 3d": 3, "Ba 5d": 2, "the rest": 2}, "shares_within_0.3_eV_of_the_conduction_band_bottom_percent": {"C 2p": 38, "O 2p": 18, "the rest": 43}, "shares_of_the_highest_filled_state_percent": {"O 2p": 94, "Zn 3d": 5, "the rest": 2}, "shares_of_the_lowest_empty_state_percent": {"C 2p": 38, "O 2p": 17, "the rest": 45}}, "structure": {"cell": {"a": 5.015, "c": 17.078}, "sites": [["Ba", "3a", 0, 0, 0], ["Zn", "3b", 0, 0, 0.5], ["C", "6c", 0, 0, 0.2378], ["O", "18f", 0.0442, 0.4673, 0.9069]], "relaxed_in": "r²SCAN", "starting_structure": "a calculated one, made by putting other elements into a structure from the Materials Project or the Crystallography Open Database and relaxing it with the learned potential PET-OMat"}, "ground_state": {"method": "r²SCAN", "program": "our DFT code", "energy_above_hull_meV_per_atom": 25, "magnetic_order": "none"}, "notes_on_the_results": {"notes": ["The highest energy at which Ba 5p holds most of the states is −10.35 eV, and the next band begins 1.10 eV above that.", "The rest of the states lies in shells that aren't named, such as most elements' outer s, or in no orbital, as between the atoms. At the conduction-band bottom it is so large that the named shells are a poor description. Most metals' empty p shells aren't projected on, so their neighbours' counts and shares take in part of that weight."]}, "run_times": {"this_property": ["Our DFT code, r²SCAN single point with density of states, 2 runs (10 atoms, 6×6×6 k-mesh, 13×13×13 k-mesh for the density of states): 13 to 15 s each on 16 vCPUs (AMD EPYC).", "Of these, the runs added for the analysis of the shells (methods run: r²SCAN) used 4.0 vCPU-minutes.", "Of these, the runs added for the analysis of the band edges (methods run: r²SCAN) used 3.5 vCPU-minutes.", "A calculation may also rest on runs that weren't added for it."]}}